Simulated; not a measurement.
{"formula": "LaFeIn2", "space_group": "Cmcm", "property": "magnetic ground state among collinear orders", "method": {"name": "r²SCAN", "program": "dft", "known_error": "On metals of V to Ni other than oxides and halides in our tests, it told rightly whether a magnet has a net moment or is an antiferromagnet in 82 of 96, made strong magnets' net moments 14% too large on average, and gave moments to 13 of 22 that have no magnetic order. Its competing phases and elements may have used any of our builds. Put on one zero, their energies agreed within 0.13 meV per atom in nine of ten, but about one magnetic run in fifty ended in another state."}, "notes": ["The moments are spins alone, and a site's is that within a sphere whose radius is about 0.4 of its atom's shortest bond.", "r²SCAN puts the magnetic metals Cr, Fe and Co too low in energy beside many of their compounds, so one that has been made can seem unstable, most of all where that element is among its competing phases.", "Plain r²SCAN's moments in the antiferromagnetic metals that we tested were about right where the measured ones are large, but 1 to 2 μB too high where those are about 2 μB or less. Plain r²SCAN also gives moments, small or large, to many metals that have no magnetic order."], "caution": "Some of these results are doubtful; see the notes after them.", "structure": {"cell": {"a": 4.434, "b": 11.384, "c": 7.614}, "sites": [["La", "4c", 0, 0.0655, 0.25], ["Fe", "4c", 0, 0.79, 0.25], ["In", "8f", 0, 0.352, 0.0524]], "relaxed_in": "r²SCAN", "starting_structure": "a guess, made by putting other elements into a known structure and scaling its cell"}, "values": {"magnetic_order": "antiferromagnetic", "kind_of_order_is_decided_in_this_method": true, "net_moment_μB_per_formula_unit": 0.0, "site_moments_μB": {"Fe": [2.88, -2.88]}, "list_of_orders": [{"order": "the ground state's order (spins opposed in none of the Fe–Fe pairs at 4.43 Å, none at 4.51 Å and all at 6.08 Å)", "energy_meV_per_magnetic_atom": -10.5}, {"order": "parallel spins", "energy_meV_per_magnetic_atom": 0}, {"order": "spins opposed in none of the Fe–Fe pairs at 4.43 Å, half at 4.51 Å and 1/6 at 6.08 Å", "energy_meV_per_magnetic_atom": 15.0}, {"order": "spins opposed in none of the Fe–Fe pairs at 4.43 Å, half at 4.51 Å and 5/6 at 6.08 Å", "energy_meV_per_magnetic_atom": 22}, {"order": "spins opposed in all of the Fe–Fe pairs at 4.43 Å, half at 4.51 Å and half at 6.08 Å", "energy_meV_per_magnetic_atom": 37}]}, "ground_state": {"method": "r²SCAN", "program": "dft", "energy_above_hull_meV_per_atom": 241}, "notes_on_the_results": {"notes": ["By their coarse meshes of k-points, the list's energies can be several meV off.", "Spins are parallel out to 4.50 Å, and opposed in all of the Fe–Fe pairs at 6.11 Å and in all at 7.55 Å. The spins form alternating (101) layers, 1.9 Å apart.", "This is the lowest state found from ten collinear starts. The list's distances and energies, per Fe, are from rougher runs with fewer k-points, on the structure relaxed from parallel spins. With the two compared states relaxed and with the full k-points, this state lies 9.5 meV per Fe below parallel spins. The list leaves out further states, from +32 up."]}}